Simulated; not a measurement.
{"formula": "Ag2Al2Te3Se", "space_group": "C2", "property": "shifts of the vibrations at Γ with pressure", "method": {"name": "harmonic modes at Γ, from force constants by displacements in r²SCAN+rVV10, in cells with 2% less and more volume, with the shape and atoms relaxed", "program": "The DFT code, with our own scripts for the modes and their slopes", "known_error": "In our tests on 14 insulators without moments, half of 62 measured slopes, all under 10 cm⁻¹ per GPa, were met within 0.4, and nine in ten within 1.1."}, "notes": ["A Grüneisen parameter is −d ln ν/d ln V, and a slope is that times the frequency over the bulk modulus, both at zero pressure and 0 K.", "Under 50 cm⁻¹ neither a Grüneisen parameter nor a slope counts as a value, since a small error in the forces can change them much.", "In our tests, two codes' Grüneisen parameters differed by up to 0.15 for lines above 170 cm⁻¹, and mostly by up to 0.4 for those from 90 to 150, and none under 90 was compared. For a line near 90 cm⁻¹ that pressure softens fast, they were −5.9 and −4.4.", "Polar modes are taken at their transverse frequencies.", "The cell's angles change too, so the axes' changes needn't add up to the volume's.", "The values leave out spin–orbit coupling.", "The remaining notes are on the crystal's structure and ground state.", "r²SCAN+rVV10 puts Cu's and Ag's filled d levels too high, so such a compound's gap is typically 0.6 to 1.1 eV too narrow, and can close.", "With spin–orbit coupling a gap in r²SCAN+rVV10 is usually too narrow, so it needn't be nearer the real one than the gap without."], "structure": {"cell": {"a": 13.175, "b": 6.289, "c": 6.218, "beta": 117.11}, "sites": [["Ag", "4c", 0.1188, 0, 0.8582], ["Al", "4c", 0.1205, 0.4774, 0.3822], ["Te", "2a", 0, 0.7102, 0], ["Te", "4c", 0.25, 0.7346, 0.7307], ["Se", "2b", 0, 0.27, 0.5]], "relaxed_in": "r²SCAN+rVV10", "starting_structure": "a calculated one from the Open Quantum Materials Database"}, "values": {"highest_mode_slope_cm-1_per_GPa": 7.2, "highest_mode_gruneisen_parameter": 1.09, "least_gruneisen_parameter_of_modes_from_50_cm-1": -0.2, "modes": [{"frequency_cm-1": 27, "symmetry": "A", "allowed_in": "Raman and infrared", "gruneisen_parameter": null, "slope_cm-1_per_GPa": null, "kinetic_energy_and_motion": "Ag 58%, Te 34%"}, {"frequency_cm-1": 29, "symmetry": "B", "allowed_in": "Raman and infrared", "gruneisen_parameter": null, "slope_cm-1_per_GPa": null, "kinetic_energy_and_motion": "Ag 58%, Te 31%"}, {"frequency_cm-1": 56, "symmetry": "A", "allowed_in": "Raman and infrared", "gruneisen_parameter": 0.3, "slope_cm-1_per_GPa": 0.3, "kinetic_energy_and_motion": "Ag 75%, Te 19%"}, {"frequency_cm-1": 58, "symmetry": "B", "allowed_in": "Raman and infrared", "gruneisen_parameter": -0.2, "slope_cm-1_per_GPa": -0.2, "kinetic_energy_and_motion": "Ag 43%, Te 38%"}, {"frequency_cm-1": 77, "symmetry": "A", "allowed_in": "Raman and infrared", "gruneisen_parameter": 0.3, "slope_cm-1_per_GPa": 0.5, "kinetic_energy_and_motion": "Te 57%, Ag 32%"}, {"frequency_cm-1": 81, "symmetry": "B", "allowed_in": "Raman and infrared", "gruneisen_parameter": -0.1, "slope_cm-1_per_GPa": -0.1, "kinetic_energy_and_motion": "Te 35%, Ag 30%, Se 20%"}, {"frequency_cm-1": 122, "symmetry": "B", "allowed_in": "Raman and infrared", "gruneisen_parameter": 1.5, "slope_cm-1_per_GPa": 3.5, "kinetic_energy_and_motion": "Te 53%, Ag 40%"}, {"frequency_cm-1": 123, "symmetry": "A", "allowed_in": "Raman and infrared", "gruneisen_parameter": 2.0, "slope_cm-1_per_GPa": 4.8, "kinetic_energy_and_motion": "Te 53%, Ag 39%"}, {"frequency_cm-1": 128, "symmetry": "B", "allowed_in": "Raman and infrared", "gruneisen_parameter": 1.7, "slope_cm-1_per_GPa": 4.2, "kinetic_energy_and_motion": "Te 74%, Ag 16%"}, {"frequency_cm-1": 132, "symmetry": "B", "allowed_in": "Raman and infrared", "gruneisen_parameter": 1.8, "slope_cm-1_per_GPa": 4.6, "kinetic_energy_and_motion": "Te 69%, Ag 28%"}, {"frequency_cm-1": 135, "symmetry": "A", "allowed_in": "Raman and infrared", "gruneisen_parameter": 1.4, "slope_cm-1_per_GPa": 3.6, "kinetic_energy_and_motion": "Te 83%, Ag 15%"}, {"frequency_cm-1": 138, "symmetry": "A", "allowed_in": "Raman and infrared", "gruneisen_parameter": 2.1, "slope_cm-1_per_GPa": 5.6, "kinetic_energy_and_motion": "Te 59%, Ag 41%"}, {"frequency_cm-1": 149, "symmetry": "B", "allowed_in": "Raman and infrared", "gruneisen_parameter": 2.5, "slope_cm-1_per_GPa": 7.3, "kinetic_energy_and_motion": "Se 70%, Ag 24%"}, {"frequency_cm-1": 152, "symmetry": "A", "allowed_in": "Raman and infrared", "gruneisen_parameter": 1.7, "slope_cm-1_per_GPa": 4.9, "kinetic_energy_and_motion": "Se 67%, Te 18%"}, {"frequency_cm-1": 167, "symmetry": "B", "allowed_in": "Raman and infrared", "gruneisen_parameter": 1.1, "slope_cm-1_per_GPa": 3.5, "kinetic_energy_and_motion": "Te 60%, Se 36%"}, {"frequency_cm-1": 289, "symmetry": "B", "allowed_in": "Raman and infrared", "gruneisen_parameter": 1.46, "slope_cm-1_per_GPa": 8.1, "kinetic_energy_and_motion": "Al 81%, Te 19%"}, {"frequency_cm-1": 300, "symmetry": "A", "allowed_in": "Raman and infrared", "gruneisen_parameter": 1.57, "slope_cm-1_per_GPa": 9.0, "kinetic_energy_and_motion": "Al 84%, Te 16%"}, {"frequency_cm-1": 316, "symmetry": "B", "allowed_in": "Raman and infrared", "gruneisen_parameter": 1.41, "slope_cm-1_per_GPa": 8.5, "kinetic_energy_and_motion": "Al 83%; stretches Al–Se"}, {"frequency_cm-1": 317, "symmetry": "A", "allowed_in": "Raman and infrared", "gruneisen_parameter": 1.07, "slope_cm-1_per_GPa": 6.5, "kinetic_energy_and_motion": "Al 93%"}, {"frequency_cm-1": 327, "symmetry": "B", "allowed_in": "Raman and infrared", "gruneisen_parameter": 1.28, "slope_cm-1_per_GPa": 8.0, "kinetic_energy_and_motion": "Al 83%; stretches Al–Se"}, {"frequency_cm-1": 343, "symmetry": "A", "allowed_in": "Raman and infrared", "gruneisen_parameter": 1.09, "slope_cm-1_per_GPa": 7.2, "kinetic_energy_and_motion": "Al 90%; stretches Al–Se"}], "bulk_modulus_GPa": 52, "percent_change_of_axes_for_1_percent_of_volume": {"a": 0.36, "b": 0.3, "c": 0.33}}, "ground_state": {"method": "r²SCAN+rVV10", "program": "dft", "energy_above_hull_meV_per_atom": 15, "magnetic_order": "none"}, "notes_on_the_results": {"notes": ["A separate calculation of its harmonic spectrum, by frozen waves, found no imaginary mode at its own wavevectors."]}, "run_times": {"this_property": ["r²SCAN+rVV10 relaxation in a fixed cell, 7 runs (8 atoms, 180 k-points): from 14 s (1 step) to 36 s (6 steps) on 16 vCPUs (AMD EPYC), summing to 2.7 min.", "r²SCAN+rVV10 finite-difference Γ-point phonons with their ground state, 3 runs (8 atoms, 72 k-points): 76 to 81 s each on 16 vCPUs (AMD EPYC), summing to 3.9 min.", "Together these used 1.8 vCPU-hours."]}}